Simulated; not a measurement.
{"formula": "Cu2RuO5", "space_group": "C2/m", "property": "altermagnetism and spin splitting", "method": {"name": "r²SCAN+U (U = 3 eV on Cu)", "program": "dft", "known_error": "Its classing of a given order agreed with a second analysis for all 137 antiferromagnets in our tests, so it is as sure as the calculated order and structure."}, "notes": ["These values belong to the calculated collinear order, which may well not be the real one, and another order would have others.", "In the calculated order, spins are opposed in all of the Cu2–Cu2 pairs at 2.84 Å and in none of the Cu1–Cu2 pairs at 2.95 Å. An element's sites are numbered as they come in the structure. The real crystal's pattern can be another.", "The remaining notes are on the crystal's structure and ground state.", "r²SCAN+U can choose the wrong magnetic order, or give one to a crystal that really has none.", "Where Cu is beyond divalent, the gap and the moments can be false: r²SCAN with a U gave both to LaCuO₃, whose films are paramagnetic metals (Wang et al., arXiv:2504.07369, 2025)."], "caution": "The crystal's structure or ground state is in some doubt; see the notes after the results.", "structure": {"cell": {"a": 9.565, "b": 6.36, "c": 8.159, "beta": 121.28}, "sites": [["Cu", "4e", 0.25, 0.25, 0], ["Cu", "4i", 0.0532, 0, 0.1981], ["Ru", "4i", 0.3957, 0, 0.6829], ["O", "4i", 0.1545, 0, 0.0343], ["O", "4i", 0.2606, 0, 0.4338], ["O", "4i", 0.3082, 0, 0.8239], ["O", "8j", 0.0324, 0.2792, 0.7547]], "relaxed_in": "r²SCAN+U (U = 3 eV on Cu)", "starting_structure": "a calculated one from the Open Quantum Materials Database"}, "values": {"is_altermagnet": false, "largest_spin_moment_within_a_sphere_μB": 0.7, "best_other_order_less_best_altermagnet_meV_per_magnetic_atom": -51}, "ground_state": {"method": "r²SCAN+U", "program": "dft", "energy_above_hull_meV_per_atom": 90, "magnetic_order": "antiferromagnetic"}, "notes_on_the_results": {"notes": ["It isn't an altermagnet, since a translation takes one spin's atoms to the other's, which makes the two spins' bands the same at every k-point. Of the orders that were searched, the best altermagnet lies 51 meV per Cu or Ru atom higher. That compares the best order of each sort on the structure and k-points of the search's rougher runs, and so leaves out what each gains by relaxing.", "The remaining notes are on the crystal's structure and ground state.", "The crystal has moments on Ru, which has no U, and in our tests on such compounds the gap in r²SCAN+U was typically a third of HSE06's.", "The ground state leaves out spin–orbit coupling, which is strong on Ru, and can change or remove the moments, and with them the order and any gap."]}}